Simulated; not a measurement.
{"film": "hydrogenated amorphous carbon (a-C:H) with 36% H", "guest": "Ta", "method": "Plane-wave PAW DFT in our DFT code, at Γ, in fixed periodic cells with one added atom of the guest. Many starts were proposed by a learned potential, and r²SCAN found every structure here, with a cutoff of 330 eV, coarse grids and a held total spin. Energies are single points at those structures, with a free spin and the program's search for lower electronic states, in r²SCAN, r²SCAN+rVV10 and PBEsol at 570 eV, and in HSE06 and DD-PBE0 at 510 eV. (The cutoffs are smooth, and the program's warnings quote their upper ends, 10% higher.) Another method may prefer another site, spin or path than r²SCAN's. DD-PBE0 is PBE0 with 1/ε∞ of exact exchange, here 0.27. A full shell with a wide gap was tested for a magnetic state only in r²SCAN. There is no spin–orbit coupling, and no thermal or zero-point term. A cell's highest filled and lowest empty Kohn–Sham levels are given where they lie at the guest, shifted for its images, which can put them outside the gap.", "cells": "The film is modelled by 5 periodic cells, with no surface, which were chosen from 12 for a low energy and a wide gap. Each was built from chosen groups, with no dangling bond, by Wooten, Winer and Weaire's bond switching on our own rough springs, at a chosen 1.75 g/cm³, so its chemistry is assumed, and a deposited film has more defects. The learned potential PET-MAD-S 1.6 then relaxed each, with or without a brief anneal, and kept whichever of 20 or more local disturbances lowered it, and r²SCAN+rVV10 relaxed it to zero stress. This record uses 2 of them.", "check_against_measurements": "We found no measured energy of solution or charge level to check these against. Ten ions' bonds in silica, two silicate glasses and As₂Se₃ were a mean of 3.7% from those in X-ray absorption, and mostly too long, which missed our mark of 3%. The measured ions have compensating charges nearby, which these lack, and six are in a glass of another composition.", "known_errors": "Cells scatter by a median 0.14 eV, and in 10 trials another seed's first search moved the stablest energy by a mean of 0.15 eV (each about 6% of a typical one), and at worst by 0.65 eV. In cells four times as large, 9 energies at charge +1 moved by a mean of 0.02 eV (about 1%), 16 at +2 by 0.10 eV (2%), and 10 at higher charges by 0.25 eV (5%), and at worst by 0.53 eV. About a tenth of charged sites have a potential that is centred away from the guest, and can be further off. VASP's r²SCAN, at the same structures, differed from 21 energies of solution by a mean of 0.04 eV (1.5%). A search twice as hard found a site over 0.1 eV lower for 16 of 81 charges, and ended that much higher for 3. Real films have rarer and deeper sites, and other defects, than a few small cells do, and their density may differ.", "film_alone": {"atoms_in_a_cell": {"C": 96, "H": 54}, "density_g_per_cm3": 1.75, "r²SCAN_permittivity_at_Γ_as_a_median_of_three_cells": {"static": 3.82, "optical": 3.73}, "gap_at_Γ_eV": {"r²SCAN": 2.42, "r²SCAN+rVV10": 2.41, "PBEsol": 2.22, "HSE06": 3.15, "DD-PBE0": 4.03}}, "definitions": "An energy of solution is that of moving one atom from its own crystal (bcc Ta, relaxed in each semilocal method on a dense mesh), or from the vacuum, to the lowest site found in a cell. Any electrons go to or from the middle of that method's gap. A real contact sets another Fermi level, and each eV higher adds the charge × 1 eV, so a negative energy needn't mean that the metal dissolves. A charge is the whole cell's, and needn't be the guest's oxidation state. Its images are corrected by Kumagai and Oba's scheme. Charges from 0 to +2 were tried. A learned potential relaxed over 100 starts in a cell, in its voids and its bonds, and at each charge r²SCAN relaxed the lowest few and some others. The guest replaces no atom, so a slow reaction with the film could end lower. A charge has values only if r²SCAN leaves no loose electron, hole or spin in the film in at least half of the cells, though the film's own bonds may take up or give a pair of electrons. A level under 0 or over the gap lies in a band. Two of the film's atoms count as bonded up to 0.33 Å over their covalent radii's sum, unless both are Si, Ge, B or P and they share two or more N, O or C neighbours. A bond is listed as broken or made only if their distance also changes by over 0.5 Å, and a metal's contacts with metals, Si or Ge aren't listed.", "stablest_charge_at_mid-gap": {"r²SCAN": "0", "r²SCAN+rVV10": "0", "PBEsol": "0", "HSE06": "0", "DD-PBE0": "0"}, "its_mean_energy_of_solution_eV": {"from_its_crystal": {"r²SCAN": 1.72, "r²SCAN+rVV10": 1.65, "PBEsol": 1.99}, "from_the_free_atom": {"r²SCAN": -6.2, "r²SCAN+rVV10": -6.66, "PBEsol": -6.94, "HSE06": -5.61, "DD-PBE0": -5.59}}, "references'_moments_μB": {"the_free_atom": 3.0}, "mean_charge_levels_over_the_valence_edge_eV": {"r²SCAN": {"+1/0": 0.29}, "r²SCAN+rVV10": {"+1/0": 0.29}, "PBEsol": {"+1/0": 0.48}, "HSE06": {"+1/0": 0.81}, "DD-PBE0": {"+1/0": 1.25}}, "methods_agree_on": {"the_stablest_charge": true, "the_sign_from_its_crystal": true, "the_sign_from_the_free_atom": true}, "by_charge": {"0": {"mean_from_its_crystal_eV": {"r²SCAN": 1.72, "r²SCAN+rVV10": 1.65, "PBEsol": 1.99}, "mean_from_the_free_atom_eV": {"r²SCAN": -6.2, "r²SCAN+rVV10": -6.66, "PBEsol": -6.94, "HSE06": -5.61, "DD-PBE0": -5.59}, "r²SCAN_lowest_sites": {"cell 1": {"from_its_crystal_eV": 2.47, "film's_bonds_changed": {"broken": {"C–C": 2, "C–H": 1}, "made": {"C–C": 2}}, "neighbours_Å": "H 1.79, C 2.15, C 2.17, C 2.25, C 2.34, C 2.48", "guest's_Bader_charge_e": 1.8, "cell's_moment_μB": 1.0, "guest's_Hirshfeld_moment_μB": 0.78, "highest_filled_level": {"over_the_film's_valence_edge_eV": 0.82, "share_on_the_guest": 0.58}, "lowest_empty_level": {"over_the_film's_valence_edge_eV": 2.38, "share_on_the_guest": 0.23}, "atoms_within_3.6_Å_of_the_guest_xyz": "H -0.19 -1.21 -1.30; C 1.60 1.35 0.51; C -1.09 1.35 -1.30; C -0.93 -1.24 1.63; H 0.74 2.05 0.66; C 1.56 0.47 1.68; C 0.40 0.42 2.41; H -2.14 1.08 -1.11; C -0.42 -2.43 0.98; H -0.87 1.01 -2.32; H -0.26 1.26 2.58; C 0.03 -0.97 2.85; H -2.69 0.91 1.02; H -0.98 -2.96 0.23; C -0.85 2.81 -1.18; C 2.38 -0.83 1.91; C -2.34 -1.02 1.89; C 0.82 -2.76 1.39; C 3.07 -1.17 0.61; C 1.30 -1.84 2.49; C 2.68 2.11 -0.23; C -3.03 0.10 1.65; H 2.56 1.98 -1.31; H -0.77 -1.08 -3.30; H 1.04 2.68 -2.12"}, "cell 2": {"from_its_crystal_eV": 0.97, "film's_bonds_changed": {"broken": {"C–C": 2, "C–H": 1}, "made": {"C–H": 1}}, "neighbours_Å": "C 2.15, C 2.24, C 2.27, C 2.27, C 2.28, C 2.31, C 2.33, H 2.38, C 2.40, C 2.42, C 2.54", "guest's_Bader_charge_e": 1.85, "cell's_moment_μB": 1.0, "guest's_Hirshfeld_moment_μB": 0.01, "atoms_within_3.6_Å_of_the_guest_xyz": "C -0.37 2.10 -0.34; C 0.04 1.55 -1.61; C 1.21 0.26 1.90; C 0.84 2.06 0.45; C -2.08 -0.67 -0.65; C -1.53 1.69 0.40; C 0.25 -0.77 2.18; H 1.06 -2.02 0.69; C -1.29 -1.11 -1.69; C 1.43 1.23 -1.52; C -0.30 -2.08 -1.43; H -2.15 -1.37 0.18; C -1.04 -0.38 2.47; C 0.48 -2.18 1.63; C 0.96 1.83 1.98; H -0.60 1.45 -2.48; C 2.02 2.18 -0.49; H -1.33 -0.65 -2.68; H 2.93 -0.68 -0.84; H -1.11 0.60 2.87; H 1.11 -0.60 -2.97; H 1.98 0.91 -2.39; C -0.85 -2.91 1.18; C -0.77 -3.24 -0.40; C 2.68 0.05 2.02; C -1.51 2.47 1.71; C -3.30 0.18 -0.75; C -2.99 1.59 -0.08; C -2.24 -1.14 2.38; C -0.31 2.33 2.63"}}}, "+1": {"mean_from_its_crystal_eV": {"r²SCAN": 2.63, "r²SCAN+rVV10": 2.56, "PBEsol": 2.62}, "mean_from_the_free_atom_eV": {"r²SCAN": -5.28, "r²SCAN+rVV10": -5.75, "PBEsol": -6.31, "HSE06": -4.85, "DD-PBE0": -4.82}, "r²SCAN_lowest_sites": {"cell 1": {"from_its_crystal_eV": 3.22, "charge_correction_in_that_eV": 0.51, "film's_bonds_changed": {"broken": {"C–C": 2, "C–H": 1}, "made": {"C–C": 2}}, "neighbours_Å": "H 1.76, C 2.12, C 2.12, C 2.25, C 2.29", "guest's_Bader_charge_e": 2.05, "cell's_moment_μB": 0, "lowest_empty_level": {"over_the_film's_valence_edge_eV": 0.31, "share_on_the_guest": 0.5}, "atoms_within_3.6_Å_of_the_guest_xyz": "H 0.58 -1.10 -1.25; C 1.46 1.43 0.57; C -1.17 1.35 -1.15; C -1.07 -1.15 1.61; C 1.41 0.53 1.72; H 0.61 2.13 0.71; H -0.89 0.90 -2.12; C 0.23 0.46 2.43; C -0.54 -2.32 0.92; H -2.22 1.06 -0.98; H -0.46 1.28 2.56; C -0.13 -0.93 2.87; C 2.22 -0.77 1.93; H -1.10 -2.85 0.16; C 0.67 -2.71 1.39; C 2.87 -1.09 0.60; C -0.97 2.83 -1.14; H -2.85 1.01 1.05; C -2.50 -0.94 1.86; C 1.14 -1.79 2.50; C 2.53 2.17 -0.22; H 2.39 2.01 -1.29; H 2.91 0.06 -2.02; H 0.91 2.71 -2.15; H -0.89 -1.03 -3.32; C -3.19 0.18 1.65"}, "cell 2": {"from_its_crystal_eV": 2.05, "charge_correction_in_that_eV": 0.51, "film's_bonds_changed": {"broken": {"C–C": 1}}, "neighbours_Å": "H 2.11, C 2.14, C 2.15, C 2.22, C 2.22, C 2.24, C 2.29, C 2.36", "guest's_Bader_charge_e": 1.9, "cell's_moment_μB": 0, "lowest_empty_level": {"over_the_film's_valence_edge_eV": 0.46, "share_on_the_guest": 0.33}, "atoms_within_3.6_Å_of_the_guest_xyz": "H 0.82 -1.67 1.00; C -0.15 -0.10 2.13; C -0.60 -1.73 -1.13; C -0.36 1.89 -1.10; C -0.67 2.10 0.28; C -1.57 -0.69 -1.44; C 1.08 1.69 -1.10; C -1.50 0.38 1.78; C -2.41 -0.37 -0.38; C 0.92 0.84 2.16; C 0.16 -1.65 1.93; C 0.56 2.35 0.97; H 2.61 -0.15 -0.50; H 0.80 -0.20 -2.58; C -1.83 1.81 1.17; H -2.56 -1.19 0.29; H -1.60 -0.23 -2.42; H -1.04 1.94 -1.94; H 1.58 1.54 -2.05; C -1.13 -2.82 -0.04; C -1.16 -2.40 1.51; C 1.67 2.61 -0.04; C 0.03 -2.14 -2.41; C 2.36 0.54 2.38; C 1.02 -1.17 -3.04; C 0.66 2.31 2.46; C 3.50 -0.07 0.15; C -2.54 -0.47 2.40"}}}}, "charges_with_no_value": {"+2": "In r²SCAN a hole lies in the film, or in a new bond between its anions, in most or all of the cells."}, "doubts": ["Some of these results are doubtful; see the notes after them."], "notes_on_the_results": {"doubts": ["No lower charge than the stablest was tried.", "At charge +1, the cells' sites rank quite differently in PBEsol than in r²SCAN, so the mean there is probably too high, and its levels unsure."]}, "run_times": ["the guest's starting places, by geometry alone, 2 runs: 14 to 17 s each on 4 vCPUs (AMD EPYC 9755).", "relaxations with a learned potential, and not DFT, 12 runs (151 atoms): 7 to 36 s each on one shared H100.", "relaxations at each charge, in r²SCAN at the searches' cutoff, in our DFT code, 2 runs (151 atoms): 116 to 138 s each on one H100.", "single points in r²SCAN, then r²SCAN+rVV10, then PBEsol, with the search for lower states, in our DFT code, 6 runs (150 to 151 atoms): 64 to 219 s each on 8 vCPUs (AMD EPYC, AMD EPYC 9755).", "single points in HSE06, then DD-PBE0, with the search for lower states, in our DFT code, 2 runs (150 atoms): 14 s each on one H200.", "single points in HSE06, then DD-PBE0, with the search for lower states, in our DFT code, 4 runs (151 atoms): 22 to 36 s each on one H100.", "relaxations of the film with the guest taken out, in r²SCAN at the searches' cutoff, in our DFT code, 2 runs (150 atoms): 125 to 127 s each on 4 vCPUs (AMD EPYC 9755).", "single points in r²SCAN, with the search for lower states, in our DFT code, 2 runs (150 atoms): 122 to 124 s each on 8 vCPUs (AMD EPYC 9755).", "the free atom in r²SCAN, in our DFT code (1 atoms): 185 s on 8 vCPUs (Intel Xeon).", "the free atom in r²SCAN+rVV10, in our DFT code (1 atoms): 312 s on 8 vCPUs (Intel Xeon).", "the free atom in PBEsol, in our DFT code (1 atoms): 91 s on 8 vCPUs (AMD EPYC).", "the free atom in HSE06, in our DFT code (1 atoms): 146 s on 8 vCPUs (AMD EPYC).", "the free atom in DD-PBE0, in our DFT code (1 atoms): 240 s on 8 vCPUs (Intel Xeon 6975P-C).", "the guest's own crystal, relaxed in r²SCAN, in our DFT code (1 atoms): 25 s on 8 vCPUs (Intel Xeon).", "the guest's own crystal, relaxed in r²SCAN+rVV10, in our DFT code (1 atoms): 25 s on 8 vCPUs (Intel Xeon).", "the guest's own crystal, relaxed in PBEsol, in our DFT code (1 atoms): 19 s on 8 vCPUs (AMD EPYC)."]}